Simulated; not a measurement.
{"subject": "Diffusion of one W adatom on bare Si(100), with buckled dimers (p(2×2))", "series": ["Adatoms on bare Si(100), with buckled dimers (p(2×2)), in which the adatom changes", "W adatoms on bare faces of compounds and semiconductors, in which the substrate changes"], "substrate": "The cell has H₁₆Si₅₆ and one adatom, in 10.87 × 10.87 Å at 90°, and is 24.7 Å high. The slab was cut from the bulk crystal, with 7 atomic layers and an H-capped back. The lowest 2 layers and their H are held. Its lattice constants are r²SCAN+rVV10's. The p(2×2) buckling stands in for the real face's closely related c(4×2). The clean slab was relaxed in each semilocal method, also from one random shake, which found nothing lower by over 0.02 eV.", "method": {"r²SCAN+rVV10": "Plane-wave PAW in the DFT code, with a cutoff of 510 eV (the middle of a smooth one), 2 × 2 k-points shifted off Γ, Gaussian smearing of 0.01 eV extrapolated to zero, and a dipole correction. Spin is collinear, with a free moment. Each site and saddle is converged to 0.03 eV/Å on DFT's own forces, and each saddle's DFT curvature along its path is negative or nearly zero, unless a doubt says otherwise. Forces had an SCF tolerance of 1e-6 eV an atom, which is looser than the default. Each energy had the default, and the program's search for lower electronic states.", "rev-vdW-DF2": "Converged in the same way in the same cell, with a cutoff of 510 eV. Its points began at r²SCAN+rVV10's, and it had no search of its own for other sites or paths.", "PBEsol": "Converged in the same way in the same cell, with a cutoff of 510 eV. Its points began at r²SCAN+rVV10's, and it had no search of its own for other sites or paths.", "HSE06+D3(BJ)": "Single points on r²SCAN+rVV10's structures, at 510 eV, with the search for lower electronic states. D3 has its published weights, under which its coefficients can jump along a path, so the barriers are HSE06's without it. Only each route's highest saddle was repeated.", "search": "The learned potential PET-MAD-S v1.6.0, corrected to this case's 278 r²SCAN+rVV10 points, proposed the structures. From 17 unlike places it found 6 sites and traced 11 paths between sites. Exchange with the surface's atoms isn't covered. Every energy here is DFT's, but which sites a saddle joins, and the stability of each point in other directions, rest on that corrected potential. Further rounds let routes stop at minima beneath the surface that lie above the lowest site, but DFT converged no lower route, so the sites and routes are the earlier rounds'.", "left_out": "The energies have no zero-point or thermal part, and no spin–orbit coupling. The cell is neutral, and the surface has no defects but those named."}, "known_errors": ["Against 87 measured barriers on flat faces, mostly of metals, r²SCAN+rVV10's median error is 26% (0.08 eV), more often too high than too low, which misses our mark of 20%. Between cases that share an adatom or a substrate and differ by over 0.1 eV, it has the right order in 169 of 186 pairs, with a mean error of 47% of the mean difference. The measurements have errors too, and those of different laboratories sometimes differ severalfold. Only 9 of them aren't on metals (Ge(001), Si(001), TiO2(110), graphene), and there the median error is 31% (0.09 eV), or 26% in PBEsol.", "Against 26 measured adsorption energies of metal atoms, nearly all on metals, r²SCAN+rVV10's median error is 26% (0.53 eV; always guessing the measured median gives 15%), and it binds too strongly in 21. That misses our mark of 10%.", "A harder search from other starts, begun on another potential, was made for 19 random cases of this sort (4 slower ones, on the less symmetric faces above all, had not ended, and may do worse). It changed 1 of 18 barriers by over 0.03 eV (+0.12 eV), and 3 more had a value in only one of the searches. Rearranged structures are only met by chance, and it met one over 0.1 eV below the usual search's lowest in 4 of those cases. In one its lowest site was 0.1 eV (3%) lower.", "Thicker or wider slabs of this sort weren't tried with an adatom."], "meanings": "An adsorption energy is from the clean slab and the free atom, and is negative where the atom binds. A barrier for hopping is the highest saddle on the lowest route that was found from the adatom's lowest site to a copy of it, less that site's energy. A structure counts as rearranged, and not as a site, if an atom of the slab has left its place, or if the adatom lies over 2 Å below where it would touch the slab from above (by covalent radii).", "doubts": ["Some of these results are doubtful; see the notes after them."], "energies_eV": {"barrier for hopping, in the easiest direction": {"r²SCAN+rVV10": 1.979, "rev-vdW-DF2": 2.461, "PBEsol": 2.573, "HSE06": 1.664}, "adsorption energy": {"r²SCAN+rVV10": -5.857, "rev-vdW-DF2": -6.281, "PBEsol": -6.911, "HSE06+D3(BJ)": -5.561}, "adsorption energy in the rearranged structure": {"r²SCAN+rVV10": -7.431}}, "agreement_between_methods": ["The barrier for hopping spans 0.909 eV among these 4 methods, or 42% of their mean size.", "The adsorption energy spans 1.350 eV among these 4 methods, or 22% of their mean size.", "They agree on the sign of each energy that more than one of them gives."], "routes_in_r²SCAN+rVV10": {"barrier for hopping, in the easiest direction": "Routes of this height span the whole plane. On the corrected potential one of them has 10 moves, of 0.3, 2.4, 1.3, 0.5, 0.3, 0.3, 0.5, 1.3, 2.4 and 0.3 Å, and advances by (5.4, -5.5) Å."}, "sites_and_saddles_in_r²SCAN+rVV10": {"lowest site": {"nearest_neighbours_A": "2 Si at 2.35, 2 Si at 2.42, 1 Si at 2.46, 1 Si at 2.47, 1 Si at 2.65", "height_over_the_clean_slab's_outermost_atom_A": -0.3, "most_displaced_atom_of_the_slab": "Si, by 0.56 Å", "adatom's_Bader_charge_e": 0.0, "adatom's_Hirshfeld_moment_muB": 0.0, "highest_filled_and_lowest_empty_level_at_the_sampled_k_points_from_the_vacuum_eV": {"r²SCAN+rVV10": [-4.96, -4.49], "HSE06+D3(BJ)": [-5.01, -4.31]}, "atoms_around_the_adatom_A": "W 0.00 0.00 0.00; Si -0.55 -2.28 0.04; Si 0.56 2.29 0.04; Si 1.45 -1.40 -1.34; Si -1.44 1.41 -1.34; Si 2.46 0.19 0.08; Si -2.46 -0.17 0.09; Si 0.00 0.00 -2.65"}, "saddle of the hop": {"energy_over_the_lowest_site_eV": 1.979, "nearest_neighbours_A": "1 Si at 2.43, 1 Si at 2.46, 1 Si at 2.85", "height_over_the_clean_slab's_outermost_atom_A": 1.22, "most_displaced_atom_of_the_slab": "Si, by 0.54 Å", "adatom's_Bader_charge_e": 0.24, "adatom's_Hirshfeld_moment_muB": 3.47, "cell's_moment_muB": 4.0, "highest_filled_and_lowest_empty_level_at_the_sampled_k_points_from_the_vacuum_eV": {"r²SCAN+rVV10": [-4.79, -4.22], "HSE06+D3(BJ)": [-4.97, -4.03]}, "adatom's_rough_share_of_the_motion_along_the_path": 0.83, "atoms_around_the_adatom_A": "W 0.00 0.00 0.00; Si -1.24 -1.42 -1.53; Si 1.42 1.32 -1.52; Si -0.30 0.35 -2.82; Si 0.44 -3.11 -1.55; Si 3.09 -0.38 -1.60; Si 2.26 -2.24 -2.73"}, "other site 1": {"energy_over_the_lowest_site_eV": 1.859, "nearest_neighbours_A": "1 Si at 2.31, 1 Si at 2.37, 1 Si at 2.39", "height_over_the_clean_slab's_outermost_atom_A": 0.47, "most_displaced_atom_of_the_slab": "Si, by 0.58 Å", "adatom's_Bader_charge_e": -0.3, "adatom's_Hirshfeld_moment_muB": 1.23, "cell's_moment_muB": 2.0, "highest_filled_and_lowest_empty_level_at_the_sampled_k_points_from_the_vacuum_eV": {"r²SCAN+rVV10": [-4.81, -4.45]}, "atoms_around_the_adatom_A": "W 0.00 0.00 0.00; Si 0.27 -0.39 -2.26; Si 2.28 0.23 -0.62; Si -0.40 -2.28 -0.58; Si -1.18 1.06 -3.36; Si -2.48 2.48 -1.96; Si 3.06 2.21 -1.84"}, "rearranged structure": {"energy_over_the_lowest_site_eV": -1.574, "place": "beneath the surface", "nearest_neighbours_A": "1 Si at 2.35, 2 Si at 2.48, 2 Si at 2.57, 2 Si at 2.59, 1 Si at 2.62, 1 Si at 2.68", "height_over_the_clean_slab's_outermost_atom_A": -1.93, "most_displaced_atom_of_the_slab": "Si, by 1.19 Å, with its neighbours 2 Si at 2.41, 1 Si at 2.52, 1 W at 2.68 Å", "adatom's_Hirshfeld_moment_muB": 0.0, "highest_filled_and_lowest_empty_level_at_the_sampled_k_points_from_the_vacuum_eV": {"r²SCAN+rVV10": [-5.0, -4.62]}, "atoms_around_the_adatom_A": "W 0.00 0.00 0.00; Si 0.01 -0.01 -2.35; Si -1.71 -1.68 -0.62; Si 1.68 1.71 -0.62; Si 2.49 -0.24 0.60; Si 0.24 -2.49 0.60; Si -0.26 2.50 0.62; Si -2.50 0.26 0.62; Si 0.85 -0.85 2.33; Si -0.93 0.93 2.33; Si 1.81 3.40 1.34; Si -3.40 -1.81 1.34; Si 3.44 1.82 1.22; Si -1.81 -3.44 1.22; Si -1.37 1.37 -3.64; Si 1.38 -1.38 -3.64"}}, "clean_surface": {"band_edges_on_a_Γ_centred_2x2_mesh_from_the_vacuum_eV": {"r²SCAN+rVV10": [-5.36, -4.98], "HSE06+D3(BJ)": [-5.52, -4.79]}, "the_same_at_the_k_points_of_the_adatom's_runs,_which_can_miss_the_edges": {"r²SCAN+rVV10": [-5.35, -4.9], "HSE06+D3(BJ)": [-5.51, -4.7]}}, "free_atom": {"moment_muB": {"r²SCAN+rVV10": 6.0, "rev-vdW-DF2": 6.0, "PBEsol": 6.0, "HSE06+D3(BJ)": 6.0}, "note": "Each is that method's lowest state, while the real atom has 4 unpaired electrons (by ASE's table)."}, "notes_on_the_results": {"doubts": ["r²SCAN+rVV10 converged on a lower saddle than the one given, which the search's last paths don't include, so it may have missed a lower route.", "r²SCAN+rVV10 converged on a lower minimum than the one given, which the search's last paths don't include, so it may have missed a lower site.", "The search met a structure in which the atom has gone beneath the surface, or displaced or reacted with its atoms, and which is 1.57 eV lower in r²SCAN+rVV10. So any barriers are those of a metastable adatom, and the barrier to that structure, which wasn't calculated, may be lower.", "In r²SCAN+rVV10 a path between sites that is lower than the hop leads down into a rearranged structure, on the corrected potential. It wasn't counted as a hop, so the atom may well sink or react before it hops, and no rates are given.", "At the lowest site the atom lies within the top layers, with six or more of their atoms around it, so it is no ordinary adatom.", "For the lowest site, saddle of the hop and clean slab, the program warned in HSE06+D3(BJ) that D3's coefficients switch near this geometry, which affects the adsorption energy.", "In r²SCAN+rVV10, rev-vdW-DF2, PBEsol and HSE06+D3(BJ) the spin differs between a site and its saddle. The barrier assumes that it changes freely, and a crossing of the two states elsewhere on the path could lie higher."]}, "run_times": ["r²SCAN+rVV10 relaxation of a clean slab (72 atoms): 61 s on 16 vCPUs (AMD EPYC).", "search for sites and paths on the learned potential PET-MAD-S v1.6.0 (73 atoms): 741 s on 8 vCPUs (AMD EPYC).", "r²SCAN+rVV10 single points that steer the search in the DFT code, 25 runs (73 atoms): 58 to 417 s each on 16 vCPUs (AMD EPYC, Intel Xeon, Intel Xeon 6975P-C).", "search for sites and paths on the learned potential PET-MAD-S v1.6.0, corrected to the DFT points so far, 7 runs (73 atoms): 441 to 13,193 s each on 8 vCPUs (AMD EPYC).", "r²SCAN+rVV10 points that settle a minimum, and its search for lower states, in the DFT code, 6 runs (73 atoms): 222 to 778 s each on 16 vCPUs (AMD EPYC, Intel Xeon).", "r²SCAN+rVV10 points that settle a saddle, and its search for lower states, in the DFT code, 5 runs (73 atoms): 229 to 882 s each on 16 vCPUs (AMD EPYC, Intel Xeon, Intel Xeon 6975P-C).", "search for sites and paths on the learned potential PET-MAD-S v1.6.0, corrected to the DFT points so far, 10 runs (73 atoms): 6,994 to 15,527 s each on 16 vCPUs (AMD EPYC, Intel Xeon).", "r²SCAN+rVV10 single points that steer the search in the DFT code, 22 runs (73 atoms): 11 to 34 s each on one H100.", "r²SCAN+rVV10 points that settle a minimum, and its search for lower states, in the DFT code, 9 runs (73 atoms): 34 to 77 s each on one H100.", "r²SCAN+rVV10 points that settle a saddle, and its search for lower states, in the DFT code, 8 runs (73 atoms): 29 to 94 s each on one H100.", "r²SCAN+rVV10 single point of a clean slab, with the search for lower states, in the DFT code (72 atoms): 67 s on 16 vCPUs (AMD EPYC).", "r²SCAN+rVV10 states of a free atom in the DFT code (1 atoms): 32 s on 8 vCPUs (AMD EPYC).", "r²SCAN+rVV10 single point of a clean slab, for its band edges, in the DFT code (72 atoms): 7 s on one H100.", "r²SCAN+rVV10 single points for the adatom's vibrations in the DFT code, 2 runs (73 atoms): 68 to 268 s each on 16 vCPUs (AMD EPYC, Intel Xeon 6975P-C).", "rev-vdW-DF2 relaxation of a clean slab, 2 runs (72 atoms): 26 to 85 s each on 16 vCPUs (AMD EPYC).", "rev-vdW-DF2 single point of a clean slab, with the search for lower states, in the DFT code (72 atoms): 47 s on 16 vCPUs (AMD EPYC).", "rev-vdW-DF2 states of a free atom in the DFT code (1 atoms): 27 s on 8 vCPUs (AMD EPYC).", "rev-vdW-DF2 points that settle a minimum, and its search for lower states, in the DFT code (73 atoms): 168 s on 16 vCPUs (Intel Xeon).", "rev-vdW-DF2 points that settle a saddle, and its search for lower states, in the DFT code, 2 runs (73 atoms): 434 to 640 s each on 16 vCPUs (Intel Xeon).", "PBEsol relaxation of a clean slab, 2 runs (72 atoms): 13 to 61 s each on 16 vCPUs (AMD EPYC).", "PBEsol single point of a clean slab, with the search for lower states, in the DFT code (72 atoms): 36 s on 16 vCPUs (AMD EPYC).", "PBEsol states of a free atom in the DFT code (1 atoms): 14 s on 8 vCPUs (AMD EPYC).", "PBEsol points that settle a minimum, and its search for lower states, in the DFT code (73 atoms): 152 s on 16 vCPUs (Intel Xeon 6975P-C).", "PBEsol points that settle a saddle, and its search for lower states, in the DFT code, 2 runs (73 atoms): 114 to 188 s each on 16 vCPUs (AMD EPYC, Intel Xeon 6975P-C).", "HSE06+D3(BJ) single point of a clean slab, with the search for lower states, in the DFT code (72 atoms): 26 s on one H100.", "HSE06+D3(BJ) states of a free atom in the DFT code (1 atoms): 36 s on 8 vCPUs (AMD EPYC).", "HSE06+D3(BJ) single point of a clean slab, for its band edges, in the DFT code (72 atoms): 10 s on one H100.", "HSE06+D3(BJ) single points, with the search for lower states, in the DFT code (73 atoms): 1,916 s on 32 vCPUs (AMD EPYC 9755)."]}